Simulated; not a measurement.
{"formula": "MnGeO3", "space_group": "Pbca", "property": "sound speeds, the Debye temperature, and rough estimates of the thermal conductivity", "method": {"name": "Christoffel's equation for sound, starting from the crystal as relaxed in r²SCAN+D3", "program": "dft", "run_in": "r²SCAN+D3", "by_quantity": ["Debye temperature, longitudinal speed of sound, transverse speed of sound: r²SCAN+D3, from the elastic constants"], "in_general": "The elastic constants, from strained cells in the ground state's own method, give the speeds and the Debye temperature. Cahill's model gives the conductivity of a glass, and Slack's formula a rough one for the crystal, with no scattering calculated and the anharmonicity guessed from Poisson's ratio. In our test on 51 measured crystals, with r²SCAN's elastic constants, Slack's was typically off by a factor of 2.6, either way. The ground state's own program gives the stresses. Our own scripts fit the elastic constants to them, and apply the published formulas."}, "caution": "Some of these results are doubtful; see the notes after them.", "values": {"longitudinal_sound_speed_of_a_polycrystal_in_km/s": 5.89, "shear_sound_speed_of_a_polycrystal_in_km/s": 3.05, "Debye_mean_of_the_sound_speeds_in_km/s": 3.41, "highest_sound_speed_in_any_direction_in_km/s": 6.18, "lowest_sound_speed_in_any_direction_in_km/s": 2.69, "acoustic_impedance_of_a_polycrystal_in_MRayl": 28.5, "Debye_temperature_from_the_elastic_constants_in_K": 442, "least_lattice_thermal_conductivity_at_300_K_by_Cahill's_model_in_W/(m_K)": 1.09, "lattice_thermal_conductivity_at_300_K_by_Slack's_formula_in_W/(m_K)": 1.1}, "structure": {"cell": {"a": 5.445, "b": 19.251, "c": 9.196}, "sites": [["Mn", "8c", 0.141, 0.1233, 0.1538], ["Mn", "8c", 0.1515, 0.1225, 0.5157], ["Ge", "8c", 0.0347, 0.7294, 0.6567], ["Ge", "8c", 0.2013, 0.0278, 0.8371], ["O", "8c", 0.0223, 0.6806, 0.1606], ["O", "8c", 0.0435, 0.6904, 0.488], ["O", "8c", 0.1128, 0.5554, 0.685], ["O", "8c", 0.1754, 0.5688, 0.9858], ["O", "8c", 0.1826, 0.1933, 0.7225], ["O", "8c", 0.1955, 0.5628, 0.3389]], "relaxed_in": "r²SCAN+D3", "starting_structure": "a calculated one from the Materials Project"}, "notes_on_the_results": {"notes": ["Sound, from the elastic constants by the DFT code's r²SCAN+D3: in a polycrystal 5.89 km/s lengthwise and 3.05 in shear, from a bulk modulus of 108 GPa, a shear modulus of 45.0 GPa and a density of 4.84 g/cm³. Its acoustic impedance is 28.5 MRayl.", "The three waves' speeds in km/s are 6.09, 3.12 and 3.10 along a; 6.18, 3.18 and 3.10 along b; 5.27, 3.18 and 3.12 along c. Over all directions they range from 2.69 to 6.18.", "Debye temperature: 442 K, from a mean speed of 3.41 km/s, which is over the single crystal's directions and weights the slowest waves most.", "Cahill's model gives 1.09 W/(m K) at 300 K for the conductivity that its lattice would have as a glass, which is roughly the least that it could have.", "Slack's formula gives 1.1 W/(m K) at 300 K, for 80 atoms in the primitive cell and a Grüneisen parameter of 1.88, which is only guessed from Poisson's ratio, 0.32. No scattering of phonons was calculated. That is under the value for a glass, so one of the two estimates has failed here."], "on_the_method": {"caveats": ["D3's coefficients change steeply with this crystal's size, which may have given it a false cell, energy, modulus or magnetic order."]}}, "run_times": {"this_calculation": ["r²SCAN+D3 relaxation in a fixed cell for the elastic constants, 7 runs (80 atoms, 24 k-points, spin-polarised): from 3.9 min to 14 min (both of those: 5 steps) on 16 vCPUs, summing to 72 min."]}}